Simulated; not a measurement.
{"material": "amorphous Al₂O₃", "defect": "interstitial B", "method": "These results are calculated by density functional theory, in the hybrid HSE06 unless a key names another functional. The film is modelled by 6 periodic cells, with no surface, which were chosen from 8 for a low energy and a wide gap. First the learned potential PET-MAD-S 1.6 quenched them from the melt at about 60 K/ps, with springs to keep hot anions from pairing. r²SCAN then aged each by keeping whichever of over 100 local disturbances lowered it, and r²SCAN+rVV10 relaxed it to zero stress. Plain r²SCAN then relaxed its atoms once more. Each site is a random hollow of a cell. The film only relaxes about the defect, and isn't melted or annealed with it, so an impurity that was there during growth may be bonded otherwise. The search can move the defect by a bond or more, and to another place at each charge. Our plane-wave PAW DFT code relaxed each charge at fixed volume and spin, first in r²SCAN (500 eV) from distorted starts and from the neighbouring charges' structures, and then in HSE06 (450 eV) from the best of those, at the k-point (¼, ¼, ¼), with Γ too for the band edges. Spin–orbit coupling and zero-point motion are left out. Charged cells have Kumagai and Oba's correction, and vertical levels that of Gake et al., both in our own code, with the film's dielectric constants from perturbation theory in r²SCAN, at Γ in one to three of its cells.", "known_error": "In our tests, mostly on vacancies, H and main-group guests in oxides and nitrides, a site's thermodynamic level in HSE06 moved by 0.05 eV in VASP at the same structures (root mean square), by 0.2 in a cell four times as large, and by 0.2 with 60% more starts, which moved a mean of six sites by 0.1. Most hardly moved, and a few by 1 eV or more. Those starts moved HSE06's vertical levels by 0.4 eV, and formation energies in both HSE06 and r²SCAN by 0.2, apart from two sites in Si₃N₄. Where we compared them, HSE06's gaps of such cells lay from about 1.5 eV under measured ones (SiO₂ and AlN) to about 1 over (Nb₂O₅), so whether a level near an edge is in a real film's gap isn't settled.", "check_against_measurements": "In HSE06, eleven vertical levels in amorphous oxides were 0.9 eV from measured absorption, photoemission and detrapping energies (root mean square), which misses our bar of 0.6, though an absorption also has the attraction that these leave out. The error in a change was 1.2 eV, against 2.1 for predicting none. HSE06's thermodynamic levels in two silicate glasses failed against redox potentials in melts: under 80% of pairs were in order, and changes were worse than predicting none. A melt compensates each charge and these cells don't, and the errors follow the defect's charge, by about 1 eV for each unit.", "definitions": "A level is the Fermi level at which two relaxed charges are equal in energy, whatever barrier lies between them. A vertical level keeps the atoms of its first charge, and has no attraction between electron and hole. Each method's edges are its own highest filled and lowest empty levels of the same cell with nothing added. They can be tail states, and they and the film's own traps can lie on the miscoordinated atoms that a fast quench leaves. U is the level at which a charge gains an electron less that at which it loses one. It is given only at sites where every carrier is on or beside the defect, and the spin on the B changes in both steps with no bond between anions made or broken, so its mean needn't be the difference of the mean levels. A carrier counts as spread if under about half of it lies in a sphere of 15 atoms' volume. So small a cell can't hold a shallow, hydrogen-like state. A state with no unpaired electron is spin-restricted. Each method has its own state of each charge, which is the lowest that it found, except that one with a spread carrier has to be 0.7 eV lower to count, and one with a carrier trapped elsewhere 0.5 eV. Charges that weren't tried can be lower, as the film itself can trap further carriers. A bond is any contact within 0.45 Å of the covalent radii's sum that no third atom bridges at over 80°. Formation energies have the Fermi level at the method's own valence edge, and exchange atoms with α-rhombohedral B. They leave out what the glass itself gained, where undoing the defect shows a gain. If the B held all the change, its formal valence would be the charge. An atom's spin or share is that in its Voronoi cell.", "charges_tried": ["+3", "+2", "+1"], "site": "3 of 6", "place_angstrom": [6.57, 1.33, 5.37], "the_host_cells_atoms_by_number_of_bonds_in_r2scan": {"Al": {"4": 24, "5": 19, "6": 1}, "O": {"2": 4, "3": 59, "4": 3}}, "structure_before_relaxing_made_from_the_r2scan_host": {"lattice_angstrom": [[10.36, -0.039, 0.271], [-0.034, 10.699, -0.003], [0.277, 0.0, 10.578]], "positions_angstrom": {"Al1": [6.64, 3.49, 2.89], "Al2": [4.87, 0.6, 7.61], "Al3": [2.27, 4.06, 1.76], "Al4": [3.29, 3.56, 9.6], "Al5": [0.26, 8.84, 6.88], "Al6": [3.86, 2.22, 3.16], "Al7": [3.17, 7.87, 3.93], "Al8": [5.97, -0.2, 2.23], "Al9": [10.06, 8.43, 10.14], "Al10": [8.07, 2.17, 9.55], "Al11": [4.71, -0.04, 4.65], "Al12": [8.14, 10.13, 8.16], "Al13": [0.46, 6.26, 5.13], "Al14": [3.46, 5.35, 4.43], "Al15": [5.37, 5.02, 0.51], "Al16": [1.55, 4.8, 7.58], "Al17": [7.13, 4.72, 5.48], "Al18": [10.1, 0.79, 10.67], "Al19": [1.89, 7.46, 0.78], "Al20": [8.29, 7.27, 4.02], "Al21": [7.85, 9.95, 4.78], "Al22": [5.95, 6.98, 3.01], "Al23": [2.87, 0.37, 9.79], "Al24": [0.23, 5.87, 2.11], "Al25": [1.54, 1.74, 7.71], "Al26": [4.91, 2.13, 0.48], "Al27": [2.73, 7.64, 8.69], "Al28": [7.89, 6.03, 0.9], "Al29": [6.01, 8.45, 6.64], "Al30": [8.56, 1.35, 2.71], "Al31": [9.77, 3.57, 4.16], "Al32": [2.48, 9.98, 6.29], "Al33": [5.62, 10.11, 9.77], "Al34": [0.95, 1.42, 2.79], "Al35": [4.57, 7.96, 0.97], "Al36": [2.71, 10.08, 2.18], "Al37": [9.54, 3.67, 7.27], "Al38": [4.51, 5.61, 7.4], "Al39": [10.14, 9.27, 2.44], "Al40": [4.81, 3.06, 5.75], "Al41": [7.15, 7.49, 9.43], "Al42": [9.93, 0.85, 5.75], "Al43": [10.46, 4.06, 10.46], "Al44": [6.22, 3.58, 8.28], "O45": [9.73, 6.1, 3.99], "O46": [8.01, 3.18, 8.09], "O47": [0.76, 10.31, 5.93], "O48": [9.71, 9.16, 8.56], "O49": [5.12, 10.07, 6.33], "O50": [7.03, 6.0, 4.34], "O51": [5.39, 2.39, 2.24], "O52": [5.5, 8.72, 2.36], "O53": [8.98, 8.91, 3.73], "O54": [2.1, 6.56, 4.51], "O55": [1.24, 0.91, 9.28], "O56": [1.8, 3.81, 10.6], "O57": [6.08, 3.57, 4.6], "O58": [1.96, 5.85, 1.54], "O59": [8.75, 4.0, 5.64], "O60": [3.99, 3.88, 0.65], "O61": [2.33, 10.07, 0.54], "O62": [8.89, 0.64, 4.27], "O63": [9.52, 5.29, 1.0], "O64": [4.83, 7.33, 7.3], "O65": [8.72, 0.54, 9.47], "O66": [9.81, 9.76, 0.74], "O67": [3.24, 9.4, 4.8], "O68": [7.5, 0.5, 1.72], "O69": [6.82, 5.84, 10.0], "O70": [4.52, 6.76, 4.11], "O71": [0.61, 4.18, 2.72], "O72": [6.48, 0.24, 8.48], "O73": [6.27, 4.9, 6.99], "O74": [6.35, -0.06, 4.04], "O75": [3.4, 4.04, 3.31], "O76": [10.36, 2.04, 7.15], "O77": [5.26, 6.37, 12.15], "O78": [8.5, 10.51, 6.46], "O79": [2.94, 0.8, 7.09], "O80": [3.82, 1.87, 9.85], "O81": [7.62, 7.09, 2.31], "O82": [2.41, 2.12, 2.14], "O83": [4.13, 1.72, 4.85], "O84": [1.13, 10.33, 2.92], "O85": [2.72, 6.01, 7.96], "O86": [10.08, 7.45, 6.29], "O87": [6.79, 4.61, 1.56], "O88": [3.88, 4.59, 5.97], "O89": [6.04, 8.53, 10.32], "O90": [5.19, 0.34, 0.63], "O91": [4.09, 0.24, 2.92], "O92": [7.08, 8.35, 5.21], "O93": [0.41, 2.14, 4.32], "O94": [2.04, 8.68, 7.39], "O95": [2.98, 8.29, 2.2], "O96": [10.09, 1.34, 1.84], "O97": [8.33, 3.04, 3.17], "O98": [6.45, 2.78, 9.97], "O99": [4.09, 10.17, 8.88], "O100": [7.21, 8.49, 7.98], "O101": [10.36, 4.52, 8.72], "O102": [8.67, 7.4, 10.3], "O103": [3.35, 7.56, -0.3], "O104": [0.7, 4.76, 6.04], "O105": [5.34, 2.32, 7.24], "O106": [2.33, 3.29, 8.04], "O107": [1.25, 7.65, 9.76], "O108": [4.68, 4.48, 8.83], "O109": [9.48, 2.62, 10.47], "O110": [10.73, 7.66, 2.03], "B111": [6.57, 1.33, 5.37]}}, "gap_in_hse06_ev": 5.53, "gap_in_r2scan_ev": 4.41, "levels": [{"charges": "+3/+2", "above_valence_edge_in_hse06_ev": 4.55, "below_conduction_edge_in_hse06_ev": 0.98, "above_valence_edge_in_r2scan_ev": 3.34}, {"charges": "+2/+1", "above_valence_edge_in_hse06_ev": 2.76, "below_conduction_edge_in_hse06_ev": 2.77, "above_valence_edge_in_r2scan_ev": 1.97}, {"charges": "+3/+1", "above_valence_edge_in_hse06_ev": 3.65, "below_conduction_edge_in_hse06_ev": 1.87, "above_valence_edge_in_r2scan_ev": 2.66}], "vertical_levels": [{"from_charge": "+2", "to_charge": "+3", "above_valence_edge_in_hse06_ev": -0.04, "below_conduction_edge_in_hse06_ev": 5.57, "notes_on_hse06": ["Here it lies within the valence band."]}, {"from_charge": "+2", "to_charge": "+1", "above_valence_edge_in_hse06_ev": 4.54, "below_conduction_edge_in_hse06_ev": 0.99}, {"from_charge": "+1", "to_charge": "+2", "above_valence_edge_in_hse06_ev": 0.97, "below_conduction_edge_in_hse06_ev": 4.55}], "u_by_charge_in_hse06_ev": {"+2": -1.79}, "states_in_hse06": [{"charge": "+3", "unpaired_electrons": 0, "lowest_of_the_charges_tried_at_fermi_levels": "below 3.65 eV", "formation_energy_in_r2scan_ev": -6.06, "correction_included_in_hse06_ev": 1.85, "bonds_of_the_added_B": "O at 1.33, O at 1.39, O at 1.41 Å", "unpaired_electrons_tried_in_either_method": [0], "starts": {"HSE06": 1, "r²SCAN": 14}, "largest_force_ev_per_angstrom": 0.037, "relaxed_positions_of_atoms_that_moved_over_0.15_angstrom": {"Al1": [6.59, 3.66, 2.82], "Al2": [4.22, 0.87, 7.47], "Al7": [3.05, 7.68, 3.81], "Al8": [5.69, -0.13, 2.01], "Al11": [5.15, 0.34, 4.91], "Al12": [8.37, 9.95, 8.35], "Al15": [5.25, 5.16, 0.22], "Al17": [7.24, 4.92, 5.59], "Al20": [8.44, 7.08, 3.97], "Al21": [7.78, 9.91, 4.25], "Al22": [5.69, 7.16, 2.59], "Al23": [3.02, 0.43, 10.14], "Al24": [0.21, 5.72, 2.04], "Al25": [1.42, 1.78, 7.99], "Al26": [5.0, 2.3, 0.51], "Al27": [2.47, 7.61, 8.65], "Al29": [6.52, 7.91, 6.39], "Al30": [8.49, 1.37, 3.04], "Al32": [2.53, 9.99, 6.09], "Al33": [5.69, 10.35, 9.49], "Al35": [4.33, 8.34, 0.68], "Al36": [2.85, 9.95, 2.65], "Al40": [5.06, 3.33, 5.87], "Al42": [10.05, 0.9, 5.84], "O45": [9.75, 5.84, 3.98], "O48": [9.89, 9.11, 8.6], "O49": [4.33, 10.3, 6.23], "O50": [7.44, 6.65, 5.38], "O52": [5.44, 8.85, 2.1], "O53": [8.93, 8.73, 3.62], "O54": [2.13, 6.36, 4.48], "O55": [1.35, 0.86, 9.59], "O57": [6.1, 4.13, 4.46], "O61": [3.29, 10.16, 0.89], "O62": [8.98, 0.48, 4.46], "O64": [5.21, 7.15, 7.22], "O65": [8.59, 0.43, 9.7], "O67": [2.8, 9.26, 4.43], "O68": [7.17, 0.2, 2.87], "O69": [6.92, 5.83, 9.83], "O70": [4.56, 6.72, 3.89], "O71": [0.57, 4.01, 2.61], "O72": [6.61, 0.21, 8.03], "O73": [6.16, 4.6, 6.92], "O74": [6.64, 0.99, 5.67], "O77": [5.19, 6.65, 11.68], "O78": [8.52, 10.9, 6.85], "O79": [2.52, 0.89, 7.04], "O80": [3.85, 1.96, 10.05], "O81": [7.41, 6.75, 2.57], "O83": [4.38, 2.02, 4.9], "O84": [1.13, 10.38, 2.73], "O87": [6.6, 4.67, 1.42], "O89": [5.91, 8.72, 10.0], "O90": [5.68, 0.57, 0.4], "O91": [4.39, 0.25, 3.22], "O92": [6.5, 9.13, 5.09], "O95": [2.87, 8.17, 2.13], "O96": [9.84, 1.26, 1.95], "O99": [4.07, 10.5, 8.88], "O100": [7.49, 8.4, 7.87], "O102": [8.46, 7.57, 10.5], "O103": [3.11, 7.76, -0.45], "O105": [5.11, 2.4, 7.43], "O107": [1.07, 7.42, 9.77], "O108": [4.72, 4.62, 8.99], "B111": [7.21, 0.54, 6.79]}}, {"charge": "+2", "unpaired_electrons": 1, "carriers": "on or beside the defect", "formation_energy_in_r2scan_ev": -2.72, "correction_included_in_hse06_ev": 1.04, "bonds_of_the_added_B": "O at 1.33, O at 1.33, Al at 2.33 Å", "atoms_with_most_spin": [{"atom": "B111", "spin": 0.49}, {"atom": "Al8", "spin": 0.17, "from_the_added_atom_angstrom": 2.3, "bonds": "O at 1.77, O at 1.81, O at 1.83, O at 1.86, B at 2.33 Å"}], "unpaired_electrons_tried_in_either_method": [1], "starts": {"HSE06": 1, "r²SCAN": 25}, "largest_force_ev_per_angstrom": 0.017, "relaxed_positions_of_atoms_that_moved_over_0.15_angstrom": {"Al8": [5.68, -0.31, 2.29], "Al10": [8.04, 2.26, 9.85], "Al12": [8.19, 10.27, 8.09], "Al16": [1.7, 4.69, 7.21], "Al18": [10.3, 0.59, 10.53], "Al21": [7.82, 9.9, 4.6], "Al27": [2.59, 7.48, 8.75], "Al30": [9.25, 2.97, 1.68], "Al31": [9.81, 3.67, 4.33], "Al34": [0.81, 1.44, 2.67], "Al37": [9.42, 3.53, 7.39], "Al39": [9.95, 9.32, 2.53], "Al42": [10.1, 0.82, 5.89], "Al43": [10.56, 4.5, 10.17], "O45": [9.74, 5.95, 4.02], "O46": [7.97, 3.11, 8.25], "O53": [9.14, 8.75, 4.01], "O55": [1.35, 0.83, 9.17], "O56": [1.79, 4.02, 10.46], "O58": [1.84, 5.85, 1.65], "O59": [8.77, 3.99, 5.79], "O62": [8.65, 0.13, 3.0], "O63": [9.5, 5.45, 0.93], "O64": [5.02, 7.28, 7.33], "O65": [8.89, 0.76, 9.44], "O68": [7.79, 1.67, 1.29], "O71": [0.36, 3.93, 2.44], "O75": [3.25, 4.07, 3.31], "O78": [8.51, 10.7, 6.19], "O84": [1.0, 10.39, 2.86], "O86": [10.16, 7.28, 6.46], "O93": [0.06, 1.94, 4.22], "O96": [10.32, 1.56, 1.42], "O97": [8.4, 3.28, 3.21], "O98": [6.36, 2.89, 10.06], "O101": [10.46, 4.61, 8.4], "O104": [0.95, 4.62, 5.6], "O107": [1.12, 7.52, 9.79], "O109": [9.39, 3.23, 10.5], "B111": [7.82, 0.59, 2.07]}}, {"charge": "+1", "unpaired_electrons": 0, "carriers": "on or beside the defect", "lowest_of_the_charges_tried_at_fermi_levels": "above 3.65 eV", "formation_energy_in_r2scan_ev": -0.75, "correction_included_in_hse06_ev": 0.3, "bonds_of_the_added_B": "O at 1.40, O at 1.41, Al at 2.08 Å", "unpaired_electrons_tried_in_either_method": [0, 2], "starts": {"HSE06": 1, "r²SCAN": 37}, "largest_force_ev_per_angstrom": 0.022, "relaxed_positions_of_atoms_that_moved_over_0.15_angstrom": {"Al8": [5.81, -0.31, 2.26], "Al10": [8.03, 2.24, 9.91], "Al12": [8.19, 10.28, 8.08], "Al16": [1.68, 4.72, 7.22], "Al18": [10.3, 0.59, 10.51], "Al21": [7.84, 9.94, 4.56], "Al27": [2.6, 7.49, 8.76], "Al30": [9.22, 2.87, 1.67], "Al31": [9.82, 3.67, 4.31], "Al34": [0.82, 1.43, 2.65], "Al37": [9.41, 3.51, 7.41], "Al39": [9.93, 9.38, 2.53], "Al42": [10.12, 0.83, 5.88], "Al43": [10.54, 4.51, 10.19], "O46": [7.97, 3.09, 8.27], "O52": [5.37, 8.63, 2.41], "O53": [9.16, 8.76, 4.02], "O55": [1.35, 0.82, 9.15], "O56": [1.79, 4.05, 10.45], "O58": [1.84, 5.87, 1.65], "O59": [8.79, 3.98, 5.79], "O62": [8.69, 0.15, 2.97], "O63": [9.5, 5.5, 0.91], "O64": [5.05, 7.27, 7.33], "O65": [8.91, 0.77, 9.39], "O68": [7.87, 1.63, 1.24], "O71": [0.37, 3.94, 2.43], "O75": [3.24, 4.06, 3.31], "O78": [8.53, 10.71, 6.19], "O86": [10.19, 7.29, 6.47], "O93": [0.09, 1.95, 4.22], "O96": [10.39, 1.57, 1.38], "O97": [8.41, 3.27, 3.21], "O98": [6.34, 2.89, 10.07], "O101": [10.45, 4.61, 8.4], "O102": [8.54, 7.47, 10.26], "O104": [0.98, 4.65, 5.59], "O107": [1.11, 7.52, 9.78], "O109": [9.38, 3.26, 10.51], "B111": [7.72, 0.47, 2.0]}}]}